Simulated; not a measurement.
{"formula": "Y2TaPt9", "space_group": "P4/mmm", "property": "optical response and colour of a metal", "method": {"name": "r²SCAN", "program": "dft", "known_error": "In our tests on 21 metals, its reflectance near 633 nm missed the measured one by 4 percentage points in the median, but by 19 to 28 in copper, TiN and AuAl₂, and in an earlier test by 38 in VN."}, "notes": ["The spectrum is that of independent particles, without local fields or spin–orbit coupling. The free electrons' damping isn't calculated, but taken as 0.1 eV. The transitions between bands are smeared by 0.1 eV, and their lifetimes, which would smooth peaks and dips, are left out.", "A reflectance is a flat surface's at normal incidence, and the colour is that of its mirror reflection in daylight. They and ε are means over polarisations. The film is free-standing and has that mean ε, and the sunlight is AM1.5G. The sphere is far smaller than the wavelength, and a value for a range is a mean over photon energy.", "The lowest plasmon is taken as the first energy at which ε₁ rises through zero with an ε₂ under 2, or under 5 if that zero is sharp. The strongest peak of energy loss can lie far higher. Over 8 eV ε₁ often grazes zero, so the plasmon can be many eV wide, and another zero could have counted. Its energy hasn't been tested against measurement."], "values": {"unscreened_plasma_energy_of_free_electrons_eV": 3.2, "polarisation_of_plasmon_and_onset": "none, as they are those of the mean ε", "lowest_plasmon_eV": 13.08, "interband_onset_eV": null, "reflectance_percent": {"450 nm": 62, "550 nm": 62, "633 nm": 57, "650 nm": 56}, "permittivity_at_633_nm": {"ε1": 23, "ε2": 32}, "interband_ε2": {"0.5 eV": 10, "0.75 eV": 9.8, "1 eV": 17, "1.25 eV": 27, "1.5 eV": 25, "2 eV": 32, "3 eV": 23, "5 eV": 10}, "colour_CIELAB": {"L*": 82, "a*": -2, "b*": -1, "C*": 2}, "sunlight_absorbed_by_an_opaque_piece_percent": 44, "daylight_through_a_10_nm_film_percent": 10, "width_of_hyperbolic_range_eV": 0.0, "absorption_of_a_small_sphere_in_water_um2_per_um3": {"400 to 700 nm": 7.5, "700 to 1350 nm": 2.4}, "mean_interband_ε2_from_800_to_2500_nm": 18}, "structure": {"cell": {"a": 4.052, "c": 12.168}, "sites": [["Y", "2g", 0, 0, 0.333], ["Ta", "1a", 0, 0, 0], ["Pt", "1c", 0.5, 0.5, 0], ["Pt", "2e", 0, 0.5, 0.5], ["Pt", "2h", 0.5, 0.5, 0.3269], ["Pt", "4i", 0, 0.5, 0.1538]], "relaxed_in": "r²SCAN", "starting_structure": "a calculated one from the Alexandria database"}, "ground_state": {"method": "r²SCAN", "program": "dft", "energy_above_hull_meV_per_atom": 0, "magnetic_order": "none"}, "notes_on_the_results": {"notes": ["The mean ε₁ first rises through zero at 0.56 eV, but with an ε₂ of 14 that is too damped to count as a plasmon. The lowest zero that is sharp, or has little loss, is the plasmon at 13.08 eV.", "Up to 8 eV, the mean ε₂ of the transitions between bands has a local peak of 42 at 2.2 eV. It is already over 1 at 0.3 eV, the lowest energy that is looked at, so no onset is given. A clear window, in which it stays under 1 just above the plasmon, is looked for only where the plasmon lies under 5 eV.", "At 633 nm, depending on the polarisation, it reflects 58% across c and 54% along c, a contrast of 3 points by the unrounded values.", "Between 0.5 and 5 eV, a small sphere of it in water absorbs with its most prominent peak at 0.56 eV, where its cross-section for each volume is 3.9 μm² per μm³ and ε is −3.0 + 15i for the polarisation that absorbs most. By 5 eV that cross-section has risen further, to 52. The sphere's plasmon needs ε₁ near −3.5 and a small ε₂.", "From 3.26 eV to 3.38 eV, ε₁ is negative for one polarisation and positive for another, and that is the widest of several such stretches. But to count as hyperbolic it has to be larger in size than ε₂ in both, and no such range is 0.05 eV wide. Within that stretch it comes nearest at 3.32 eV, where ε is −4.3 + 20i across c and 0.85 + 20i along c."]}, "run_times": {"this_property": ["r²SCAN single point with independent-particle optics (12 atoms, 288 k-points, 219 bands, k·p interpolation between the k-points): 4.5 min on 4 vCPUs (AMD EPYC)."]}}